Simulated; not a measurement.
{"formula": "LaYO2Te", "space_group": "I4mm", "property": "spin–orbit splittings at the band edges", "method": {"name": "r²SCAN with spin–orbit coupling", "program": "dft", "known_error": "In our tests on 11 semiconductors with no atom heavier than tellurium, r²SCAN's split-off energies were typically 5% under the measured ones (in Carrier and Wei, arXiv:cond-mat/0403409), while its gaps are usually too narrow, and its spin splittings have had only one test against measurement (Sakano et al., arXiv:1205.3005)."}, "notes": ["The bands, and so the gap, were made self-consistent with spin–orbit coupling, with no atom moved.", "Coordinates of k are in the reciprocal axes of the conventional cell.", "The remaining notes are on the crystal's structure and ground state.", "The gap in r²SCAN is typically 20 to 30% too narrow, by our tests."], "values": {"r²SCAN_gap_without_the_coupling_eV": 2.02, "r²SCAN_gap_with_the_coupling_eV": 1.94, "valence_top_at": "Γ", "conduction_bottom_at": "near k = (0.49, 0.47, 0.38)", "valence_spin_splitting_meV": 0, "valence_spin_splitting_coefficient_α_eV_Å": "under 0.05", "conduction_spin_splitting_meV": 11, "conduction_spin_splitting_coefficient_α_eV_Å": 0.15}, "structure": {"cell": {"a": 4.024, "c": 12.85}, "sites": [["La", "2a", 0, 0, 0], ["Y", "2a", 0, 0, 0.3224], ["O", "4b", 0, 0.5, 0.4023], ["Te", "2a", 0, 0, 0.6629]], "relaxed_in": "r²SCAN", "starting_structure": "a calculated one from the Alexandria database"}, "ground_state": {"method": "r²SCAN", "program": "dft", "energy_above_hull_meV_per_atom": 21, "magnetic_order": "none"}, "notes_on_the_results": {"notes": ["Without the coupling, neither edge is a threefold level that lies clear of the other bands, so no split-off energy is given.", "Spins at the valence edge: the band's two branches lie within 1 meV of each other. Near Γ they have no splitting that is linear in k, or one with a coefficient under 0.05 eV Å. The fit gives about 0.008, which is too small to be resolved here.", "Spins at the conduction edge: the band's two branches lie 11 meV apart. The edge lies 0.190 Å⁻¹ from the zone-boundary point k = (0.5, 0.5, 0), where time reversal makes them meet, and 5.2 meV lower than the band there. Near that point they part by 2αk, with a linear coefficient α of 0.15 eV Å along [1 1 0], 0.06 along [1 −1 0], and next to nothing at right angles to both. The edge was found in a direction in which α is under 0.05 eV Å. The spins mix Rashba's pattern with Dresselhaus's. Their component along any one axis makes up at most 87% of their squared length, with each direction of k weighted by its splitting squared. The points that are equivalent to it, or nearly, have other axes, and over them all the share is 50%. Rashba's pattern makes up 83% of the spins' squared length, with the same weights."]}, "run_times": {"this_property": ["r²SCAN+SOC single point with band energies (5 atoms, 100 k-points, with a search for the band edges over many further k-points): 15 s on 16 vCPUs (AMD EPYC)."]}}